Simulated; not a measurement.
{"formula": "ScTa4Mn5", "space_group": "P4/mmm", "property": "relaxed structure and formation energy", "method": {"name": "r²SCAN", "program": "dft", "known_error": "On magnetic metals in our tests, it missed measured formation enthalpies by 0.08 eV per atom and volumes by 2% on average. Its competing phases and elements may have used any of our builds. Put on one zero, their energies agreed within 0.13 meV per atom in nine of ten, but about one magnetic run in fifty ended in another state."}, "notes": ["A learned potential took the relaxation's first steps, and DFT finished it. No distortion of lower symmetry was looked for, except any that an order of spins or orbitals brings, so the crystal may be unstable against one.", "The values with spin–orbit coupling rest on a further run, with no atom moved and the spins started along c. All the others leave it out.", "The hull is built from a list of measured and predicted phases of these elements, in the same method. Most of those were relaxed by a learned potential and then loosely by DFT, which in a few left the potential's cell as it was.", "In our tests the cohesive energies of 22 transition metals missed by 0.4 eV per atom on average, and a compound carries its elements' errors in proportion.", "The states at the Fermi level are averaged over about 0.1 eV.", "A label such as Ta1 counts that element's sites, in the structure's order.", "The formation energy is relative to hcp Sc (ferromagnetic in r²SCAN, unlike the real metal; the moments lower that metal by about 40 meV per Sc atom), bcc Ta and antiferromagnetic δ-Mn (lower in r²SCAN than its usual form).", "Our list of phases has no other structure of this formula, so none was compared.", "r²SCAN can give a metal moments that are too large, or that the real one lacks, and can choose the wrong order.", "r²SCAN's large moments on Mn made several metals' volumes over 5% too large in our tests."], "structure": {"cell": {"a": 3.056, "c": 16.392}, "sites": [["Sc", "1a", 0, 0, 0], ["Ta", "2g", 0, 0, 0.2221], ["Ta", "2g", 0, 0, 0.4076], ["Mn", "1d", 0.5, 0.5, 0.5], ["Mn", "2h", 0.5, 0.5, 0.1223], ["Mn", "2h", 0.5, 0.5, 0.3139]], "relaxed_in": "r²SCAN", "before_relaxation": {"source": "a calculated one from the Alexandria database", "space_group": "P4/mmm", "cell": {"a": 3.075, "c": 15.479}, "sites": [["Sc", "1a", 0, 0, 0], ["Ta", "2g", 0, 0, 0.2018], ["Ta", "2g", 0, 0, 0.4009], ["Mn", "1d", 0.5, 0.5, 0.5], ["Mn", "2h", 0.5, 0.5, 0.1116], ["Mn", "2h", 0.5, 0.5, 0.3045]]}}, "values": {"formation_energy_eV_per_atom": -0.051, "energy_above_hull_meV_per_atom": 75, "cohesive_energy_eV_per_atom": 5.25, "band_gap_eV": 0.0, "states_at_fermi_level_per_eV_per_atom": 0.55, "unenhanced_sommerfeld_coefficient_mJ_per_K2_per_mol_of_atoms": 1.3, "density_g_per_cm3": 11.32, "volume_Å3_per_atom": 15.31, "magnetic_order": "ferromagnetic", "kind_of_order_is_decided_in_this_method": true, "net_moment_μB_per_formula_unit": 5.01, "formation_energy_with_spin_orbit_eV_per_atom": -0.061, "band_gap_with_spin_orbit_eV": 0.0, "states_at_fermi_level_with_spin_orbit_per_eV_per_atom": 0.54, "dimensions_of_bonding": 3, "is_polar": false, "nearest_neighbours_Å": {"Ta–Mn": 2.63, "Sc–Mn": 2.95}, "neighbours": {"Sc": "8 Mn at 2.95 Å, 4 Sc at 3.06 Å and 2 Ta at 3.64 Å", "Ta1": "8 Mn (4 at 2.63 and 4 at 2.71 Å), 5 Ta (1 at 3.04 and 4 at 3.06 Å) and 1 Sc at 3.64 Å", "Ta2": "8 Mn (4 at 2.64 and 4 at 2.65 Å) and 6 Ta (1 at 3.03, 1 at 3.04 and 4 at 3.06 Å)", "Mn1": "8 Ta at 2.64 Å and 6 Mn (2 at 3.05 and 4 at 3.06 Å)", "Mn2": "4 Ta at 2.71 Å, 4 Sc at 2.95 Å and 5 Mn (4 at 3.06 and 1 at 3.14 Å)", "Mn3": "8 Ta (4 at 2.63 and 4 at 2.65 Å) and 6 Mn (1 at 3.05, 4 at 3.06 and 1 at 3.14 Å)"}, "lowest_mixture_of_other_formulas": [{"formula": "TaMn", "space_group": "Pm-3m", "share_of_atoms": 0.8, "formation_energy_eV_per_atom": -0.131, "structure_is_by_analogy": true}, {"formula": "ScMn2", "space_group": "Fd-3m", "share_of_atoms": 0.15, "formation_energy_eV_per_atom": -0.138, "structure_is_by_analogy": true}, {"formula": "Sc", "share_of_atoms": 0.05}], "energy_above_that_mixture_meV_per_atom": 75}, "run_times": {"relaxation_and_ground_state": ["The learned potential PET-OMat, first guess at the structure, which DFT may not use (10 atoms): 9 s on 4 vCPUs (AMD EPYC).", "r²SCAN single point, 24 runs (10 atoms): from 10 s (324 k-points, light settings) to 59 s (512 k-points, spin-polarised) on 4 vCPUs (AMD EPYC), summing to 11 min.", "r²SCAN single point, 15 runs (spin-polarised): from 13 s (20 atoms, 162 k-points, light settings) to 2.9 min (40 atoms, 256 k-points) on 16 vCPUs (AMD EPYC), summing to 10 min.", "r²SCAN relaxation, 11 runs: from 9 s (10 atoms, 288 k-points, 6 steps) to 1.7 min (40 atoms, 84 k-points, spin-polarised, 5 steps) on 16 vCPUs (AMD EPYC), summing to 7.7 min.", "r²SCAN single point, 5 runs (20 atoms, spin-polarised, light settings): from 39 s (196 k-points) to 83 s (200 k-points) on 16 vCPUs (AMD EPYC), summing to 4.3 min.", "r²SCAN single point, 4 runs (10 atoms, spin-polarised, light settings): from 41 s (288 k-points) to 2.2 min (392 k-points) on 4 vCPUs (AMD EPYC), summing to 5.8 min.", "r²SCAN single point with band energies (10 atoms, 576 k-points, bands at 162 k-points, spin-polarised): 27 s on 16 vCPUs (AMD EPYC).", "r²SCAN single point with density of states (10 atoms, 162 k-points, 1,296-point k-mesh for the density of states, spin-polarised): 18 s on 16 vCPUs (AMD EPYC).", "r²SCAN+SOC single point with density of states (10 atoms, 162 k-points, 1,296-point k-mesh for the density of states): 44 s on 16 vCPUs (AMD EPYC).", "Together these used 7.4 vCPU-hours."]}}